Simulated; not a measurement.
{"property": "adsorption energy", "adsorbate": "Ta(NtBu)(NEt2)3", "adsorbate_name": "(tert-butylimido)tris(diethylamido)tantalum", "adsorbate_formula": "C16H39N4Ta", "surface": "Ru(0001), with a full layer of H in fcc hollows", "series": ["Adsorption of compounds of Ta on Ru(0001), with a full layer of H in fcc hollows, changing the ligands", "Adsorption of Ta(NtBu)(NEt2)3 on Ru(0001), changing how the surface is ended"], "definition": "The energy of the slab with one adsorbate, less those of the relaxed clean slab and the free adsorbate, so that a negative one means binding. It has no zero-point, thermal or spin–orbit term.", "method": "Plane-wave PAW DFT, with a dipole correction and Gaussian smearing of 0.2 eV, extrapolated to none. r²SCAN+rVV10 relaxed the slabs at a cutoff of 570 eV with a shifted 2×2 mesh, and their energies are single points with a shifted 3×3 mesh. rev-vdW-DF2 and vdW-DF2 each relaxed the lowest structure and its references again, with no search of its own (so a looser form may be lower in it) and with the slab scaled to its own lattice, at 510 eV (570 for vdW-DF2). The free adsorbate is in a box, at Γ with 0.01 eV of smearing, relaxed from a conformer that the learned potential OrbMol chose. The DFT code's cutoffs are the middle of a smooth edge, and its single points have its search for lower electronic states. The slab's runs have no spin.", "slab": "The slab was cut from the bulk crystal, with 4 atomic layers. The lowest 2 are held at the bulk's places. Its pattern was then repeated in a wider cell. Its cell has 100 Ru and 25 H, and one adsorbate on one side, which is 0.63 per nm².", "search": "The learned potential PET-MAD with D3 and another learned potential proposed poses from 240 starts and 48 further moves. DFT took a few steps in 10 trials, and went on to relax 5. The search was for the whole molecule, and didn't look for its reactions, whose products may lie much lower. Starts were put in contact, so a barrier may lie between the gas and a structure here.", "known_errors": "This sort of face wasn't checked against measurements. On others r²SCAN+rVV10 mostly bound small adsorbates too strongly, with mean errors of 23% for atoms, radicals and CO on bare metals, 31% for other molecules there and 41% on bare conducting compounds. Against the RPA on its own structures, on Cu, Ru, Mo and TiN, r²SCAN+rVV10 bound molecules more strongly by 0.42 eV on average (44%, in 38 cases), and atoms and radicals by 0.45 eV (12%, in 17). rev-vdW-DF2 did so by 21% and 13%. In 70 random cases, two searches that were at least as thorough as this one differed by over 0.05 eV in five (by up to 1.2 eV, or about 50%), and in a sixth only one of them found a minimum with the molecule whole. So a lower structure is missed in a few per cent or more. In 25 cases, 1.3 to 2 times the area moved the energy by 0.02 eV on average (1%), and 0.19 at most. On ten metallic faces two more held layers moved CO's and O's energies by 0.06 eV on average (2%), and by 0.13 at most.", "notes": ["Relaxed again without the slab, the molecule ended 0.02 eV below its first form in r²SCAN+rVV10, and the energies count from that lower one, which needn't be the lower in the other functionals."], "adsorption_energy_eV": {"r²SCAN+rVV10": -1.29, "rev-vdW-DF2": -1.07, "vdW-DF2": -0.97}, "agreement": "The 3 functionals agree on the sign. They span 0.32 eV, or 25% of r²SCAN+rVV10's value.", "lower_product_from_another_start": {"about": "So in r²SCAN+rVV10 the whole adsorbate is at best metastable. The barrier to this wasn't calculated and may be high, and other products may lie lower.", "binding": "It has become C16H40N4Ta (with H from the slab, with no bond to the surface). Within the slab 3 Ru–H bonds opened.", "energy_from_the_same_zero_eV": {"r²SCAN+rVV10": -1.8, "rev-vdW-DF2": -1.54, "vdW-DF2": -1.43}}, "log10_of_the_desorption_rate_per_s": {"about": "Only an estimate, which takes the binding energy for the barrier. Its prefactor of 1e16 per second is assumed, and could be off by two or three powers of ten. Each 0.1 eV of error in the energy is about another, and r²SCAN+rVV10 mostly binds too strongly, so the true rate is probably higher, and may lie outside the range. A reaction may come first.", "150 °C": {"r²SCAN+rVV10": 1, "range_over_the_functionals": [1, 4]}, "300 °C": {"r²SCAN+rVV10": 5, "range_over_the_functionals": [5, 7]}}, "in_r²SCAN+rVV10": {"geometry": {"about": "A bond here is a distance within 0.4 Å of the sum of two covalent radii, or 0.3 Å with H.", "binding": "No atom of it is within bonding distance of the surface, and it has no ordinary hydrogen bond.", "pair_that_comes_nearest_to_a_bond_ang": {"adsorbate H to surface Ru": 2.73}, "height_of_its_lowest_C_over_the_outermost_Ru_ang": 3.7, "its_most_changed_bonds_free_and_adsorbed_ang": {"Ta–N": [[1.995, 1.983], [1.998, 2.01], [2.007, 2.018], [1.777, 1.779]], "C–H": [[1.098, 1.109], [1.098, 1.093], [1.099, 1.103], [1.091, 1.094]]}, "largest_move_in_the_slab_but_for_H_ang": {"Ru": 0.01}, "shortest_distance_to_its_periodic_images_ang": 4.07}, "parts_of_the_energy_eV": {"straining_the_slab": 0.01, "straining_the_adsorbate": 0.06, "between_its_periodic_images_without_the_slab": -0.03, "joining_the_two_in_those_shapes": -1.33}, "rVV10's_term_within_the_whole_eV": -1.09, "bader_charges_e": {"net_on_the_adsorbate's_atoms": 0.08}, "dipole_of_the_free_adsorbate_debye": 1.67, "work_function_clean_and_covered_eV": [5.08, 4.46], "d_band_centre_of_the_clean_site_from_the_fermi_level_eV": {"Ru": -1.81}, "other_relaxed_structures": [{"binding": "No atom of it is within bonding distance of the surface, and it has no ordinary hydrogen bond.", "energy_from_the_same_zero_eV": -1.26}], "structure": {"about": "In Å, from the slab's nearest atom, with z along the outward normal.", "cell_ang": [[13.485, 0.0, 0.0], [-6.743, 11.678, 0.0], [0.0, 0.0, 31.0]], "adsorbate": ["Ta -3.25 -1.17 4.37", "C -7.00 -0.56 3.00", "C -6.00 0.32 3.76", "C -5.80 1.65 3.02", "C -6.54 0.59 5.17", "N -4.75 -0.37 3.85", "H -6.60 -0.81 2.01", "H -7.96 -0.05 2.87", "H -7.17 -1.49 3.54", "H -6.75 2.18 2.91", "H -5.40 1.46 2.02", "H -5.10 2.28 3.56", "H -5.86 1.25 5.72", "H -6.64 -0.34 5.72", "H -7.52 1.08 5.13", "C -4.85 -4.99 3.38", "C -4.30 -3.68 2.84", "N -3.32 -3.03 3.70", "C -2.13 -3.82 4.01", "C -1.36 -4.32 2.80", "H -5.29 -4.85 4.37", "H -4.07 -5.76 3.45", "H -5.62 -5.37 2.71", "H -5.11 -2.97 2.68", "H -3.86 -3.86 1.84", "H -2.40 -4.67 4.65", "H -1.46 -3.20 4.62", "H -1.93 -5.07 2.24", "H -0.42 -4.79 3.10", "H -1.14 -3.50 2.12", "C 0.58 -0.77 2.95", "C -0.38 -0.40 4.07", "N -1.73 -0.08 3.62", "C -1.82 1.02 2.68", "C -1.19 2.33 3.15", "H 1.54 -1.12 3.35", "H 0.79 0.08 2.30", "H 0.16 -1.57 2.33", "H 0.04 0.44 4.65", "H -0.44 -1.23 4.79", "H -1.34 0.73 1.72", "H -2.87 1.18 2.45", "H -0.10 2.25 3.27", "H -1.38 3.11 2.42", "H -1.61 2.64 4.11", "C -2.92 1.25 6.59", "C -3.37 -0.05 7.24", "N -3.14 -1.21 6.39", "C -3.26 -2.47 7.12", "C -4.70 -2.82 7.52", "H -3.11 2.09 7.26", "H -3.45 1.43 5.66", "H -1.85 1.22 6.37", "H -4.43 0.04 7.52", "H -2.81 -0.19 8.18", "H -2.87 -3.28 6.50", "H -2.63 -2.42 8.02", "H -4.73 -3.78 8.03", "H -5.12 -2.07 8.19", "H -5.33 -2.88 6.63"], "nearest_atoms_of_the_slab": ["H 0.00 0.00 0.00", "H -2.71 -4.67 0.00", "H -2.74 -0.01 0.01", "H -1.37 2.37 0.00", "H -4.06 -2.31 0.01", "H -1.37 -2.31 0.02", "H -5.41 0.01 0.01", "H -6.76 -2.33 0.02", "H -5.42 -4.67 0.01", "H -4.05 2.34 0.02", "H -6.76 2.35 0.01", "H -8.11 0.01 0.01", "H -0.01 -4.67 0.01", "H 1.33 -2.33 0.02", "Ru -1.36 0.79 -1.01", "Ru -4.06 -3.88 -1.01", "H 2.68 0.01 0.02", "H -1.37 -7.00 0.02", "H -2.71 4.68 0.02", "Ru -1.36 -3.88 -1.02", "H -0.02 4.68 0.02", "H 1.33 2.34 0.02", "Ru -5.41 -1.55 -1.02", "Ru -0.02 -1.55 -1.02", "Ru -4.06 0.79 -1.02", "Ru -6.76 0.79 -1.02", "Ru 1.34 0.79 -1.02", "Ru -8.11 -1.55 -1.02"]}}, "as_the_other_functionals_relaxed_it": {"rev-vdW-DF2": {"lattice_longer_by_percent": 0.5, "distance_from_its_H_to_Ru_ang": 2.8}, "vdW-DF2": {"lattice_longer_by_percent": 3.6, "distance_from_its_H_to_Ru_ang": 3.06}}, "orbital_levels_from_the_vacuum_eV": {"about": "An empty level within 1.2 eV of the vacuum is left out.", "r²SCAN+rVV10": {"free_adsorbate": {"highest_filled": -4.67}}}, "runs_below": "They are those on the slab with its adsorbate, and any that ran out of memory. The references' had like inputs, and are left out with their warnings. The first steps were stopped after six on purpose, which the DFT code can call a failure.", "run_times": ["relaxations with a learned potential, and not DFT (185 atoms): 52 s on one shared H100.", "search for poses with the learned potential PET-MAD-S 1.6.0 and D3 (185 atoms): 3,717 s on 16 vCPUs (AMD EPYC).", "run in the DFT code that needed more memory, 11 runs: 131 to 607 s each on 8 vCPUs (AMD EPYC, Intel Xeon).", "r²SCAN+rVV10 first steps from several poses in the DFT code, 3 runs (185 atoms): 669 to 2,276 s each on 16 vCPUs (AMD EPYC).", "r²SCAN+rVV10 relaxation, 5 runs (185 atoms): 634 to 1,561 s each on 16 vCPUs (AMD EPYC, Intel Xeon).", "r²SCAN+rVV10 single point, 3 runs (185 atoms): 418 to 598 s each on 32 vCPUs (AMD EPYC, Intel Xeon).", "rev-vdW-DF2 relaxation, 2 runs (185 atoms): 532 to 1,119 s each on 16 vCPUs (AMD EPYC, Intel Xeon).", "rev-vdW-DF2 single point, 2 runs (185 atoms): 85 to 145 s each on 32 vCPUs (AMD EPYC, Intel Xeon).", "vdW-DF2 relaxation, 2 runs (185 atoms): 612 to 621 s each on 16 vCPUs (AMD EPYC).", "vdW-DF2 single point, 2 runs (185 atoms): 281 to 311 s each on 32 vCPUs (AMD EPYC, Intel Xeon)."]}